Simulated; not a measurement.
{"formula": "CaMgSn", "space_group": "Pnma", "property": "orbital make-up of the electronic states", "method": {"name": "r²SCAN, with Löwdin's projections of the states", "program": "our DFT code", "known_error": "In our tests on 61 crystals, our DFT code and VASP agreed within 0.05 eV on a centre and 1 point on a share nine times in ten, but another choice of orbitals often changes a share by 10 to 60% of itself, and typically moves a centre by 0.1 eV, or by 0.3 for an early metal's d and 0.7 for a metal's p."}, "notes": ["Our DFT code projects the states on free atoms' orbitals, made orthogonal by Löwdin's method, and our own script averages over energy, so counts and shares are approximate.", "A shell's centre is the mean energy of the middle 80% of its filled states, over all its element's atoms, and its marks are the means around their 10% and 90% points. Its count includes its share of the bonds, so a formally empty shell has one too.", "Energies are from the Fermi level, and states are counted down to −17 eV. A shell may have gaps between its marks, so its centre is a mean and needn't be a level. Weight in a distant band can pull a mark far out, and the centre too.", "Densities of states are of both spins, and are converged to about 5%, except beside narrow peaks and in dips. Those at the Fermi level are averaged over about 0.1 eV, so beside a steep edge they take in its tail.", "The rest of the states lies in shells that aren't named, such as most elements' outer s, or in no orbital, as between the atoms. Most metals' empty p shells aren't projected on, so their neighbours' counts and shares take in part of that weight.", "The empty d shell of Ca is projected on for the shares, and not for the counts.", "The d shell of Ca is wide enough to take in part of the neighbours' states, so its weight at the Fermi level can be too high.", "These states are calculated without spin–orbit coupling, which would split Sn 5p."], "caution": "The crystal's structure or ground state is in some doubt; see the notes after the results.", "structure": {"cell": {"a": 7.871, "b": 4.695, "c": 8.745}, "sites": [["Ca", "4c", 0.0188, 0.25, 0.1837], ["Mg", "4c", 0.1432, 0.25, 0.5635], ["Sn", "4c", 0.2664, 0.25, 0.8849]], "relaxed_in": "r²SCAN", "starting_structure": "a measured one from the Crystallography Open Database"}, "values": {"filled_shells": {"Sn 5s": {"electrons_per_atom": 1.7, "centre_eV": -7.63, "lower_mark_eV": -8.4, "upper_mark_eV": -4.9}, "Sn 5p": {"electrons_per_atom": 4.5, "centre_eV": -2.16, "lower_mark_eV": -4.0, "upper_mark_eV": -0.9}}, "states_at_the_fermi_level_per_eV_per_atom": 0.036, "mean_states_per_eV_per_atom_in_ranges_from_the_fermi_level": {"−1.5 to 0 eV": 0.39, "−0.3 to 0 eV": 0.033, "0 to 0.3 eV": 0.13, "0 to 1.5 eV": 0.46}, "shares_at_the_fermi_level_percent": {"Ca 3d": 43, "Sn 5p": 21, "Sn 5s": 2, "the rest": 35}, "states_at_the_fermi_level_per_eV_per_atom_of_its_element": {"Ca 3d": 0.046, "Sn 5s": 0.002, "Sn 5p": 0.023}}, "ground_state": {"method": "r²SCAN", "program": "our DFT code", "energy_above_hull_meV_per_atom": 0, "magnetic_order": "none"}, "notes_on_the_results": {"notes": ["Within 1.5 eV of the Fermi level the density of states, per eV and atom and averaged over about 0.1 eV, is highest (0.84) at −1.45 eV. It stays above half of that from −2.68 to −0.88 eV. Within 1.5 eV of the Fermi level it is lowest (0.022) at −0.05 eV.", "The remaining notes are on the crystal's structure and ground state.", "Learned potentials relaxed some other structures of this formula and put them higher, and DFT didn't calculate them, so one may still be lower.", "The ground state's bands, in r²SCAN, touch or overlap only slightly, and that functional can close a real gap."]}, "run_times": {"this_property": ["Our DFT code, r²SCAN single point with density of states, 2 runs (12 atoms, 160 k-points, 1,008-point k-mesh for the density of states): 30 to 35 s each on 16 vCPUs (AMD EPYC).", "Of these, the runs added for the analysis of the shells used 8.0 vCPU-minutes.", "Of these, the runs added for the analysis of the Fermi level used 9.3 vCPU-minutes."]}}